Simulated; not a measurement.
{"reaction": "[Ti(CF3)4]2 → 2 Ti(CF3)4", "what": "Splitting the dimer of tetrakis(trifluoromethyl)titanium, in the gas", "ligands": {"CF3": "trifluoromethyl"}, "about": "Each species is calculated as one uncharged molecule in vacuum, in its lowest form found, whatever its form in a real solid, liquid or vapour. Molecules are chosen to fill series, and some have never been made.", "series": ["Splitting the dimer of M(CF3)4, in the gas", "Splitting the dimer of TiZ4, in the gas"], "method": {"program": "The DFT code, in Gaussian basis sets, with all electrons and scalar relativity (X2C).", "structures": "Shapes, conformers and spins were searched with the learned potential OrbMol-v2. The lowest few of each spin were then relaxed in PBE0-D3(BJ), which also gave the harmonic vibrations. That used x2c-TZVPPall on C and H, and the energies' basis on other atoms.", "energies": "Single points on those structures, each with a search for lower electronic states, in x2c-TZVPPall (quadruple zeta from K on) with added diffuse functions, and with no counterpoise correction. Open shells are unrestricted, and so is a singlet where that lowers it. Each species has the spin that is lowest in ωB97M-V, which is the main method. ωB97M(2) is a double hybrid.", "thermal_terms": "An ideal gas at 1 bar, of rigid rotors with PBE0-D3(BJ)'s unscaled harmonic vibrations. The entropy of modes under about 100 cm⁻¹ is damped by Grimme's formula. Only one conformer counts, so entropies and free energies of floppy molecules are rough. All the methods share these terms, and the spin–orbit shift.", "charges_and_bond_orders": "Intrinsic charges and spin populations come from the DFT code's own form of intrinsic atomic orbitals, and bond orders are Wiberg–Mayer indices in similar orbitals.", "spin_orbit_coupling": "Only degenerate radicals' first-order lowering is counted, from their PBE0 orbitals, or for a free atom from the DFT code's built-in PBE atom."}, "check_against_measurements": "This reaction counts as unchecked, as the check had too few cases like it. On 20 measured enthalpies of splitting dimers (halides of Li, Na, K, Al, Ga, In, Sn and Fe, and Al2Me6), ωB97M-V is off by a mean of 5 kJ/mol (3.1%), and passes the marks that were set beforehand.", "check_of_the_search": "Of 139 random reactions that were searched again, with 2.5 times the effort and other random starts, 0 of 263 species and 2 of 32 saddles came out over 4 kJ/mol lower. The largest fall in a barrier was 41 kJ/mol (13%). The reaction enthalpies moved by a mean of 0.1 kJ/mol (0.04%). That leaves out 1 whose repeat hadn't ended.", "doubts": ["Some of these results are doubtful; see the notes after them."], "products_less_reactants": {"enthalpy_at_298_K_kJ_per_mol": {"ωB97M-V": 226.5, "PBE0-D3(BJ)": 132.5, "r²SCAN-D4": 219.6, "ωB97M(2)": 255.9}, "its_parts_kJ_per_mol": {"ωB97M-V electronic energy": 227.9, "spin–orbit shift": 0.0, "PBE0-D3(BJ) zero-point energy": -15.9, "heating to 298 K": 14.6}, "ωB97M-V_Gibbs_energy_at_1_bar_kJ_per_mol": {"298 K": 126, "500 K": 74, "700 K": 28}, "D3(BJ)_dispersion's_part_of_PBE0's_value_kJ_per_mol": 37.3}, "species": [{"species": "[Ti(CF3)4]2", "name": "tetrakis(trifluoromethyl)titanium dimer", "formula": "C8F24Ti2", "spin": "singlet", "starts_relaxed": {"by the learned potential": 56, "by DFT, until clearly higher": 2}, "in_PBE0-D3(BJ)": {"bonds_to_the_centre": [{"ligand": "CF3", "count": 6, "distances_Å": {"Ti–C": 2.107}, "bond_order": 0.65, "relaxed_force_constant_N_per_m": 212, "ligand's_intrinsic_charge_e": -0.28}, {"ligand": "CF3", "count": 2, "binds": "bridging", "distances_Å": {"Ti–C": [2.262, 2.815]}, "sum_of_those_bonds'_orders": 0.52, "ligand's_intrinsic_charge_e": -0.38}], "angles_degrees": {"C–Ti–C": [70, 79, 80, 110, 113, 114, 116, 119, 156]}, "distance_between_the_centres_Å": 4.17, "bond_order_between_the_centres": 0.0, "centre's_charge_e": {"intrinsic": 1.19, "Bader": 2.0}, "dipole_moment_D": 0.68, "highest_filled_level_eV": -8.89, "orbital_gap_eV": 5.64, "zero_point_energy_kJ_per_mol": 288.1, "entropy_at_298_K_J_per_mol_K": 891, "strongest_harmonic_infrared_bands_[cm⁻¹,km/mol]": [[883, 510], [954, 675], [1229, 489], [1244, 478], [1261, 1112]], "atoms_Å": "Ti 0.000 0.000 0.000; F 0.091 2.117 2.224; C 0.399 1.820 0.982; F 1.599 0.981 1.042; F 0.781 2.922 0.372; F -0.261 -0.673 2.103; C -0.534 -1.683 1.135; F 0.341 -2.653 1.351; F -1.740 -2.143 1.385; F 3.252 -0.110 -1.865; C 2.018 -0.524 -1.892; F 1.806 -1.088 -0.581; F 1.224 0.652 -1.682; F -2.134 0.426 0.359; C -1.593 1.171 -0.738; F -2.345 0.893 -1.793; F -1.799 2.448 -0.465; Ti 1.248 -1.954 -3.466; F 0.920 -3.383 -6.166; C 0.413 -2.520 -5.315; F -0.218 -3.307 -4.252; F -0.578 -1.884 -5.905; F 2.400 -3.822 -3.815; C 2.778 -3.123 -2.632; F 2.527 -3.938 -1.620; F 4.076 -2.924 -2.698; F -2.022 -1.795 -1.634; C -0.803 -1.337 -1.639; F 0.018 -2.518 -1.748; F -0.584 -0.875 -2.979; F 2.977 -1.220 -4.622; C 1.861 -0.324 -4.659; F 2.299 0.846 -4.218; F 1.560 -0.149 -5.934"}}, {"species": "Ti(CF3)4", "name": "tetrakis(trifluoromethyl)titanium", "formula": "C4F12Ti", "spin": "singlet", "starts_relaxed": {"by the learned potential": 16, "by DFT, until clearly higher": 3}, "in_PBE0-D3(BJ)": {"bonds_to_the_centre": [{"ligand": "CF3", "count": 4, "distances_Å": {"Ti–C": 2.13}, "bond_order": 0.76, "relaxed_force_constant_N_per_m": 187, "ligand's_intrinsic_charge_e": -0.31}], "angles_degrees": {"C–Ti–C": [109, 110]}, "centre's_charge_e": {"intrinsic": 1.25, "Bader": 1.91}, "dipole_moment_D": 0.0, "highest_filled_level_eV": -9.55, "orbital_gap_eV": 5.15, "zero_point_energy_kJ_per_mol": 136.1, "entropy_at_298_K_J_per_mol_K": 614, "strongest_harmonic_infrared_bands_[cm⁻¹,km/mol]": [[320, 302], [730, 4], [1127, 756], [1158, 2038]], "atoms_Å": "Ti 0.000 0.000 0.000; F 2.870 -0.378 0.126; C 1.820 -1.035 -0.393; F 2.028 -1.165 -1.713; F 1.800 -2.266 0.143; F -1.090 2.492 -1.003; C -0.282 1.523 -1.463; F -0.833 1.022 -2.580; F 0.888 2.090 -1.800; F -1.436 -2.292 -1.041; C -1.627 -1.372 -0.080; F -1.771 -2.021 1.087; F -2.782 -0.738 -0.342; F -1.143 1.093 2.428; C 0.089 0.882 1.937; F 0.726 2.064 1.902; F 0.745 0.087 2.799"}}], "notes_on_the_results": {"doubts": ["Without the double hybrid the functionals' values of the reaction energy still span 94 kJ/mol, and no CCSD(T) decides between them.", "In PBE0-D3(BJ), [Ti(CF3)4]2 has a rearranged form, with 2 C–F bonds broken, that is about 17 kJ/mol lower. The values are for the intact form."], "remarks": ["The dimer is bridged by 2 CF3."]}, "run_times": ["search over shapes, conformers and spins, with the learned potential OrbMol-v2, 2 runs (17 to 34 atoms): 44 to 480 s each on 4 vCPUs (AMD EPYC).", "PBE0-D3(BJ) relaxations and vibrations, in the DFT code (34 atoms): 1,084 s on 32 vCPUs (AMD EPYC).", "single points in four functionals, with PBE0's charges and bond orders, in the DFT code (34 atoms): 563 s on 32 vCPUs (AMD EPYC).", "PBE0-D3(BJ) relaxations and vibrations, in the DFT code (17 atoms): 1,065 s on 8 vCPUs (AMD EPYC).", "single points in four functionals, with PBE0's charges and bond orders, in the DFT code (17 atoms): 833 s on 8 vCPUs (Intel Xeon)."]}